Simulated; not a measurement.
{"formula": "K2Ca6Si4O15", "space_group": "P2/c", "property": "point defect", "of": {"defect": "Er on Ca's site", "site": ["Ca", "4g", 0.4898, 0.2342, 0.4194]}, "method": {"name": "r²SCAN supercell at one k-point, searched from several starting structures in PBEsol, corrected for its size, and set against HSE06's band edges, with the 4f electrons of Er held in the core, as many as Er³⁺ has", "program": "VASP 6.6.1, with our DFT code for the band edges and the permittivity, and pydefect 0.10.1 for the correction", "known_error": "This sort of defect wasn't checked systematically, but donors' levels deeper than 0.1 eV were 0.4 eV from measured ones on average, and anion vacancies' 0.6 eV; any level at which the 4f shell of Er gains or loses an electron is missing, and so is any charge that needs one; formation energies were 0.5 eV off for Schottky and Frenkel pairs, nearly all in halides, and a like calculation of neutral oxygen vacancies was 0.8 eV off."}, "notes": ["The remaining notes are on the crystal's structure and ground state.", "The gap in r²SCAN is typically 20 to 30% too narrow, by our tests."], "caution": "Some of these results are doubtful; see the notes after them.", "structure": {"cell": {"a": 7.381, "b": 5.544, "c": 17.156, "beta": 90.33}, "sites": [["K", "4g", 0.0265, 0.2474, 0.417], ["Ca", "2e", 0, 0.7034, 0.25], ["Ca", "2f", 0.5, 0.6505, 0.25], ["Ca", "4g", 0.2455, 0.261, 0.5909], ["Ca", "4g", 0.4898, 0.2342, 0.4194], ["Si", "4g", 0.2241, 0.2114, 0.2369], ["Si", "4g", 0.2673, 0.2492, 0.9341], ["O", "2e", 0, 0.2574, 0.25], ["O", "4g", 0.0726, 0.252, 0.8876], ["O", "4g", 0.2464, 0.072, 0.7156], ["O", "4g", 0.2751, 0.0256, 0.9979], ["O", "4g", 0.2732, 0.3903, 0.1646], ["O", "4g", 0.2935, 0.4937, 0.9867], ["O", "4g", 0.3224, 0.3141, 0.3129], ["O", "4g", 0.4473, 0.2075, 0.8806]], "relaxed_in": "r²SCAN", "starting_structure": "a calculated one from the Open Quantum Materials Database"}, "values": {"host_band_gap_eV": 6.66, "stable_charges": null, "transition_levels": [{"charges": "+1/0", "above_valence_band_eV": null, "below_conduction_band_eV": null}, {"charges": "0/-1", "above_valence_band_eV": null, "below_conduction_band_eV": null}], "formation_energy_with_fermi_level_at_valence_band_top_eV": {"+1": -3.5, "0": null, "-1": 8.81}, "formation_energy_with_fermi_level_in_mid_gap_eV": -0.18, "growth_for_these_energies": {"favours_the_defect": "most", "chemical_potentials_from_elements_at_0_K_eV": {"Er": -2.75, "Ca": -1.44}, "in_equilibrium_with": ["elemental K", "solid Ca₂SiO₄ from the Materials Project", "solid KSi from the Materials Project", "solid K₃ErSi₂O₇ from the Materials Project"]}, "unpaired_electrons_outside_4f_shells": {"+1": 0, "0": 1, "-1": 0}}, "ground_state": {"method": "r²SCAN", "program": "our DFT code", "energy_above_hull_meV_per_atom": 0, "magnetic_order": "none"}, "notes_on_the_results": {"notes": ["Charges from +1 to −1 were calculated, in a supercell of 108 atoms whose images lie 9.2 Å apart. There, at one mean-value k-point, away from Γ, VASP relaxed 13 defect structures with PBEsol, and then, with r²SCAN, the best at each charge that the defect held. A relaxation stops, often at its first step in the second functional, once it is predicted to gain under 4 meV more in the first or 8 meV in the second, and that gain is counted. One that runs out of steps may have up to 50 meV left. The size correction (after Kumagai and Oba) uses a static permittivity of 8.8 to 10.5 by axis. Of three sites it is on the one that is lowest at a charge of +1, by 0.10 and 0.67 eV in PBEsol. Its other charges were started only there, and on another site its levels may differ. Of the four sites that Ca has, only three were calculated.", "Aligned by the mean electrostatic potential, HSE06's valence-band top lies 0.80 eV below r²SCAN's, and its conduction-band bottom 0.21 eV above r²SCAN's, whose gap is 5.65 eV with the supercell's settings. Unless it is said below, a deep level stays put while those edges move, so its depth changes by that edge's shift.", "The charges' crossing (+1/−1) lies 6.16 eV above the valence-band top.", "At a charge of +1, it has 7 O at 2.14 to 2.54 Å, where Ca had 7 O at 2.24 to 2.68 Å. At a charge of −1, it has 7 O at 2.16 to 2.64 Å, where Ca had 7 O at 2.24 to 2.68 Å, and lies 0.3 Å off the site. At a charge of 0 the defect has the localised electron. 30% of its orbital is on one Er, with 34% in all on two O and 12% on one Si nearby. The Er's 8 bonds to O, of 2.14 to 3.15 Å, lengthen by between 0.00 and 0.14 Å.", "The following capture's numbers are only for information, and aren't settled, since the energy of one of its two charges isn't. At a charge of 0 the defect can capture a hole from the valence-band top, which frees 5.92 eV. The atoms then move, by 4.3 amu^½ Å in mass-weighted distance, and give 2.67 eV to phonons, so the emission peaks at 3.25 eV. Of that relaxation, 0.34 eV is the correction for the cell's size, mostly for the ions' polarisation beyond it. The motion and its forces are only those within the cell. By the forces that set off that motion, the phonons' mean energy is 62 meV, and so the Huang–Rhys factor is 43. That makes the band 0.95 eV wide at half its height in the cold, and 1.05 eV at 300 K. The two states' parabolas cross 0.99 eV up, which is the classical barrier to capture without light. Any error in HSE06's gap passes into these energies.", "The 4f electrons of Er are held in the core, so any band edge, level or trapping that they would bring is left out. At a charge of −1 the extra electrons spread widely from each of the search's usual starting structures that settled in PBEsol, whose conduction band lies too low. So four distorted starting structures were relaxed again at a k-point where that band lies 0.60 eV higher. The lowest structure that kept those electrons localised was relaxed in r²SCAN at the usual k-point, and kept them there too.", "At a charge of 0 the electron is loosely trapped. In our tests such ones came out up to 1.1 eV deeper than in HSE06, so that charge's energy and levels aren't settled.", "These numbers aren't settled, and are only for information. The charges that came out stable are +1, 0 and −1. With the Fermi level at the valence-band top, the formation energy came out at 2.41 eV at a charge of 0. A localised carrier's energy is from an orbital of the distorted cell without it, and moves with its band edge from r²SCAN to HSE06. Counted from the valence-band top, the runs put the level (+1/0) at 5.92 eV and the level (0/−1) at 6.39 eV.", "O₂ is taken as no richer than at 1000 K and 1 bar, and all else is at 0 K. With the Fermi level less than 3.50 eV above the valence-band top its energy is below zero, so it would form until it had pushed the Fermi level back.", "Only the nearest neighbours are listed, so longer bonds may be left out. HSE06 often makes so wide a gap too narrow, by a few tenths of an eV or, in the widest, by over 2 eV, so levels may lie further from one edge or both than is given, and one just inside the true gap may be missed. The edges' error also passes into the formation energies of charged states, and of those with a shallow or localised carrier."]}, "run_times": {"this_property": ["Our DFT code, r²SCAN single point (54 atoms, 12 k-points): 25 s on 4 vCPUs (AMD EPYC).", "Our DFT code, HSE06 single point with band energies (54 atoms, 8 k-points, bands at 3 k-points): 7.2 min on 16 vCPUs (AMD EPYC).", "Our DFT code, r²SCAN single point with band energies (54 atoms, 24 k-points, bands at 4 k-points): 17 s on 16 vCPUs (AMD EPYC).", "Our DFT code, r²SCAN DFPT Γ-point phonons, permittivity and Born charges with their ground state (54 atoms, 12 k-points, further k-points of its own for the field's response): 3.1 min on 16 vCPUs (AMD EPYC).", "pydefect, finite-size charge corrections, 19 runs: 2 to 7 s each on 4 vCPUs, summing to 67 s.", "Its runs, timed or not, include those on the perfect crystal, and any on an element, but not those behind its hull of competing phases."]}}